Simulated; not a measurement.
{"formula": "Rh2GaAl", "space_group": "Pmma", "property": "optical response and colour of a metal", "method": {"name": "r²SCAN", "program": "dft", "known_error": "In our tests on 21 metals, its reflectance near 633 nm missed the measured one by 4 percentage points in the median, but by 19 to 28 in copper, TiN and AuAl₂, and in an earlier test by 38 in VN."}, "notes": ["The spectrum is that of independent particles, without local fields or spin–orbit coupling. The free electrons' damping isn't calculated, but taken as 0.1 eV. The transitions between bands are smeared by 0.1 eV, and their lifetimes, which would smooth peaks and dips, are left out.", "A reflectance is a flat surface's at normal incidence, and the colour is that of its mirror reflection in daylight. They and ε are means over polarisations. The film is free-standing and has that mean ε, and the sunlight is AM1.5G. The sphere is far smaller than the wavelength, and a value for a range is a mean over photon energy.", "The lowest plasmon is taken as the first energy at which ε₁ rises through zero with an ε₂ under 2, or under 5 if that zero is sharp. The strongest peak of energy loss can lie far higher. Over 8 eV ε₁ often grazes zero, so the plasmon can be many eV wide, and another zero could have counted. Its energy hasn't been tested against measurement."], "structure": {"cell": {"a": 4.222, "b": 2.989, "c": 8.466}, "sites": [["Rh", "2e", 0.25, 0, 0.1234], ["Rh", "2e", 0.25, 0, 0.6263], ["Ga", "2f", 0.25, 0.5, 0.3727], ["Al", "2f", 0.25, 0.5, 0.8765]], "relaxed_in": "r²SCAN", "starting_structure": "a calculated one from the Alexandria database"}, "values": {"unscreened_plasma_energy_of_free_electrons_eV": 4.8, "least_unscreened_plasma_energy_over_polarisations_eV": 4.62, "polarisation_of_plasmon_and_onset": "none, as they are those of the mean ε", "lowest_plasmon_eV": 19.64, "interband_onset_eV": null, "reflectance_percent": {"450 nm": 44, "550 nm": 42, "633 nm": 44, "650 nm": 45}, "permittivity_at_633_nm": {"ε1": 2.1, "ε2": 13}, "interband_ε2": {"0.5 eV": 14, "0.75 eV": 20, "1 eV": 20, "1.25 eV": 18, "1.5 eV": 17, "2 eV": 13, "3 eV": 12, "5 eV": 4.9}, "colour_CIELAB": {"L*": 71, "a*": 1, "b*": -2, "C*": 2}, "sunlight_absorbed_by_an_opaque_piece_percent": 48, "daylight_through_a_10_nm_film_percent": 33, "width_of_hyperbolic_range_eV": 0.0, "absorption_of_a_small_sphere_in_water_um2_per_um3": {"400 to 700 nm": 16, "700 to 1350 nm": 7.6}, "mean_interband_ε2_from_800_to_2500_nm": 19}, "ground_state": {"method": "r²SCAN", "program": "dft", "energy_above_hull_meV_per_atom": 0, "magnetic_order": "none"}, "notes_on_the_results": {"notes": ["The free electrons' plasma energy is 4.80 eV (5.0 along a, 4.8 along b and 4.6 along c). The mean ε₁ first rises through zero at 1.44 eV, but with an ε₂ of 18 that is too damped to count as a plasmon. The lowest zero that is sharp, or has little loss, is the plasmon at 19.64 eV.", "Up to 8 eV, the mean ε₂ of the transitions between bands has local peaks of 21 at 0.9 eV and 11 at 6.4 eV. It is already over 1 at 0.3 eV, the lowest energy that is looked at, so no onset is given. A clear window, in which it stays under 1 just above the plasmon, is looked for only where the plasmon lies under 5 eV.", "Between 0.5 and 5 eV, a small sphere of it in water absorbs with its most prominent peak at 4.84 eV, where its cross-section for each volume is 56 μm² per μm³ and ε is 0.91 + 5.5i. The sphere's plasmon needs ε₁ near −3.5 and a small ε₂.", "From 4.23 eV to 4.28 eV, ε₁ is negative for one polarisation and positive for another. But to count as hyperbolic it has to be larger in size than ε₂ in both, and no such range is 0.05 eV wide. Within that stretch it comes nearest at 4.26 eV, where ε is 0.05 + 7.6i along a, 0.05 + 7.5i along b and −0.08 + 7.3i along c."]}, "run_times": {"this_property": ["r²SCAN single point with independent-particle optics (8 atoms, 560 k-points, 280-point k-mesh for the optics, 106 bands, k·p interpolation between the k-points): 2.5 min on 4 vCPUs (Intel Xeon)."]}}